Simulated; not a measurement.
{"material": "amorphous Sr₆₀Si₃₅Al₅ oxynitride with 16% N", "family": "silicate, aluminate and oxynitride glasses", "design": {"Al": 5, "Mg": 0, "Sr": 60, "La": 0, "Y": 0, "Sc": 0, "Ta": 0, "Ti": 0, "nitrogen": 16}, "nominal_atomic_percent": {"Sr": 26.39, "Si": 15.4, "Al": 2.2, "O": 47.05, "N": 8.96}, "method": "A learned potential (a NEP fitted to r²SCAN) cooled 15 melts of about 400 atoms from 3598 K at 7 K/ps in LAMMPS. Its dynamics became unstable in 1 more. Anions were kept from pairing in the melts, and any percentage of N in the name is of the anions. The densities and neighbours are the potential's, at 300 K, over the 15 that stayed amorphous. The mean coordination counts the anions around a cation, which lie within 2.4 Å of Al, 2.1 Å of Si and 3.3 Å of Sr, or 0.1 Å more for nitrogen. The neighbours are counted in the same way. The rest are means over small cells, which the potential quenched faster. r²SCAN in the DFT code relaxed the atoms without spin, in a cell whose volume the potential had set, and HSE06 was run on the result. A gap lies between a cell's highest filled and lowest empty levels at Γ, so tail and defect states count. The formation energy is from the elements' crystals and O₂ and N₂ molecules, with no correction. The quench is many orders of magnitude faster than any real melt's, and the glass has no hydrogen or pores, so a deposited film may be denser or lighter. This composition may crystallise, unmix or lose nitrogen when it is really melted.", "check_against_measurements": {"summary": "This method's density was compared with 56 measurements on bulk silicate, aluminate and oxynitride glasses, of which 23 were new after the potential's last refit. It was 4% low on average and 11% low at worst, in the only glass with Ta, and a change between two glasses was off by 3.7% (root mean square). Only one glass had Ti, and every one with nitrogen also had Mg, Sr, Sc, Y or La. The number density is the same quantity over the known mean mass, so it has the same errors. No deposited film was compared, and nor was any gap, formation energy or coordination number.", "properties": {"density": {"bar": "met", "least_change_taken_as_resolved": "8%"}, "number density": {"bar": "met", "least_change_taken_as_resolved": "8%"}}}, "density_g_per_cm3": {"mean": 3.895, "standard_error": 0.009}, "atoms_per_nm3": {"mean": 63.7, "standard_error": 0.141}, "mean_coordination": {"mean": 5.599, "standard_error": 0.017}, "formation_energy_ev_per_atom": {"mean": -2.822, "standard_error": 0.004}, "r2scan_gap_ev": {"mean": 2.841, "standard_error": 0.111}, "hse06_gap_ev": {"mean": 3.691, "standard_error": 0.108}, "each_glass_density_g_per_cm3": [3.94, 3.844, 3.86, 3.848, 3.866, 3.87, 3.928, 3.9, 3.912, 3.954, 3.917, 3.916, 3.903, 3.857, 3.914], "neighbours": {"Al": {"O": {"number": 3.038, "distance_angstrom": 1.79}, "N": {"number": 0.97, "distance_angstrom": 1.855}}, "Si": {"O": {"number": 2.958, "distance_angstrom": 1.657}, "N": {"number": 1.042, "distance_angstrom": 1.717}}, "Sr": {"O": {"number": 5.72, "distance_angstrom": 2.649}, "N": {"number": 0.944, "distance_angstrom": 2.812}}}, "small_cells": {"asked": 6, "relaxed": 6, "with_hse06": 6, "whose_relaxation_ended_early": 0, "with_crystalline_order": 0}, "run_times": ["a learned potential's quench at 7 K/ps in LAMMPS, 4 melts to a run, 4 runs (398 to 400 atoms): 2,754 to 3,419 s each on 4 vCPUs (AMD EPYC).", "a learned potential's quench of 6 small cells in LAMMPS (80 atoms): 174 s on 4 vCPUs (AMD EPYC).", "r²SCAN relaxation, 6 runs (79 to 84 atoms): 22 to 82 s each on 16 vCPUs (AMD EPYC, Intel Xeon).", "r²SCAN single point, 6 runs (79 to 84 atoms): 11 to 35 s each on 16 vCPUs (Intel Xeon).", "HSE06 single point, 6 runs (79 to 84 atoms): 25 to 48 s each on 16 vCPUs (Intel Xeon)."]}